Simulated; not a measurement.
{"formula": "Pt6GaAl", "space_group": "P4/mmm", "property": "electric field gradients and quadrupole couplings", "method": {"name": "r²SCAN", "program": "dft", "known_error": "These runs use's own PAW data, which differ from the ground state's."}, "notes": ["The gradients are for atoms at rest. Vzz is the tensor's principal value of largest size. A coupling is the size of eQVzz/h, for the isotope's tabulated quadrupole moment Q (Stone, IAEA, INDC(NDS)-0833, 2021). A site's number counts its element's sites in the structure's order.", "Spin–orbit coupling is left out, which can move the gradients at and beside Pt. In our tests it moved some heavy elements' by next to nothing, and Bi's in Bi₂Se₃ by over half."], "caution": "Some of these results are doubtful; see the notes after them.", "structure": {"cell": {"a": 3.899, "c": 7.798}, "sites": [["Pt", "1a", 0, 0, 0], ["Pt", "1b", 0, 0, 0.5], ["Pt", "4i", 0, 0.5, 0.2531], ["Ga", "1c", 0.5, 0.5, 0], ["Al", "1d", 0.5, 0.5, 0.5]], "relaxed_in": "r²SCAN", "starting_structure": "a calculated one from the Alexandria database"}, "values": {"sites": {"Pt1": {"Vzz_1e21_V_per_m2": -13.3, "asymmetry": 0.0, "Vzz_axis": "along c"}, "Pt2": {"Vzz_1e21_V_per_m2": -11.4, "asymmetry": 0.0, "Vzz_axis": "along c"}, "Pt3": {"Vzz_1e21_V_per_m2": -12.7, "asymmetry": 0.03, "Vzz_axis": "at right angles to c"}, "Ga": {"Vzz_1e21_V_per_m2": 0.5, "asymmetry": 0.0, "isotope": "69Ga", "quadrupole_coupling_size_MHz": 2.06, "highest_NQR_line_MHz": 1.03}, "Al": {"Vzz_1e21_V_per_m2": -0.14, "asymmetry": 0.0, "isotope": "27Al", "quadrupole_coupling_size_MHz": 0.505, "highest_NQR_line_MHz": 0.152}}}, "ground_state": {"method": "r²SCAN", "program": "dft", "energy_above_hull_meV_per_atom": 15, "magnetic_order": "none"}, "notes_on_the_results": {"notes": ["By Löwdin's projections in the DFT code, Pt1's d orbitals hold 8.95 electrons, and dxy + dx²−y² − (dxz + dyz)/2 − dz² is +0.06, with z along the axis of Vzz; Pt2's d orbitals hold 8.94 electrons, and dxy + dx²−y² − (dxz + dyz)/2 − dz² is +0.07, with z along the axis of Vzz; Pt3's d orbitals hold 8.95 electrons, and dxy + dx²−y² − (dxz + dyz)/2 − dz² is +0.06, with z along the axis of Vzz. These counts move charge from anions to cations, so they compare only between sites with like neighbours, and to about 0.03 electron. A positive imbalance makes Vzz more positive, but uneven p orbitals, which aren't counted, often outweigh it.", "The gradient at Pt1, Pt2 and Pt3 is what is left of large parts that cancel.", "At Ga and Al, a coarser mesh of k-points may change the gradient by up to a quarter, or by 0.04 × 10²¹ V/m² where it is small.", "We haven't compared a gradient at Pt1, Pt2 and Pt3 with measurement, so the known error doesn't cover it."]}, "run_times": {"this_property": ["r²SCAN single point with electric field gradients (8 atoms, 3,388 k-points): 84 s on 4 vCPUs (Intel Xeon).", "r²SCAN single point with electric field gradients on a coarser k-mesh as a check (8 atoms, 1,536 k-points): 52 s on 4 vCPUs (Intel Xeon).", "r²SCAN single point (8 atoms, 810 k-points): 21 s on 4 vCPUs (AMD EPYC).", "Together these used 10 vCPU-minutes."]}}